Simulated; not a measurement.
{"formula": "WMn2", "space_group": "P6_3/mmc", "property": "altermagnetism and spin splitting", "method": {"name": "r²SCAN", "program": "dft", "known_error": "Its classing of a given order agreed with a second analysis for all 137 antiferromagnets in our tests, so it is as sure as the calculated order and structure."}, "notes": ["The values leave out spin–orbit coupling.", "The remaining notes are on the crystal's structure and ground state.", "A non-collinear magnetic order, of which none was calculated, may be lower.", "r²SCAN can give a metal moments that are too large, or that the real one lacks, and can choose the wrong order."], "caution": "The crystal's structure or ground state is in some doubt; see the notes after the results.", "values": {"is_altermagnet": false, "largest_spin_moment_within_a_sphere_μB": 2.66, "best_other_order_less_best_altermagnet_meV_per_magnetic_atom": -61}, "structure": {"cell": {"a": 4.839, "c": 7.79}, "sites": [["W", "4f", "1/3", "2/3", 0.0711], ["Mn", "2a", 0, 0, 0], ["Mn", "6h", 0.8267, 0.6534, 0.25]], "relaxed_in": "r²SCAN", "starting_structure": "a calculated one from the Open Quantum Materials Database"}, "ground_state": {"method": "r²SCAN", "program": "dft", "energy_above_hull_meV_per_atom": 104, "magnetic_order": "antiferromagnetic"}, "notes_on_the_results": {"notes": ["In the calculated order, spins are opposed in 2/3 of the Mn2–Mn2 pairs at 2.32 Å and in all of the Mn1–Mn2 pairs at 2.43 Å. An element's sites are numbered as they come in the structure. The real crystal's pattern can be another.", "It isn't an altermagnet, since a translation takes one spin's atoms to the other's, which makes the two spins' bands the same at every k-point. Of the orders that were searched, the best altermagnet lies 61 meV per Mn higher. That compares the best order of each sort on the structure and k-points of the search's rougher runs, and so leaves out what each gains by relaxing.", "The remaining notes are on the crystal's structure and ground state.", "In its magnetic order, a distortion shifts atoms by up to 0.04 Å, which is averaged out in the structure that is given."]}}